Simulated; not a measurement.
{"formula": "Sr4P2IBr", "space_group": "R-3m", "property": "band gap under pressure", "method": {"name": "r²SCAN+rVV10, from cells of slightly less and more volume with the shape and atoms relaxed, at 0 K", "program": "dft", "known_error": "In our tests of r²SCAN on nine mostly stiff crystals without moments, the gap's dE/d ln V was on average 1.0 eV from the measured one and its dE/dP 7 meV per GPa, though a soft crystal's error per GPa can be many times that."}, "notes": ["The slopes leave out spin–orbit coupling, which can change them.", "The remaining notes are on the crystal's structure and ground state.", "The gap in r²SCAN+rVV10 is typically 20 to 30% too narrow, by our tests."], "structure": {"cell": {"a": 4.477, "c": 45.223}, "sites": [["Sr", "6c", 0, 0, 0.12], ["Sr", "6c", 0, 0, 0.3858], ["P", "6c", 0, 0, 0.2471], ["I", "3a", 0, 0, 0], ["Br", "3b", 0, 0, 0.5]], "relaxed_in": "r²SCAN+rVV10", "starting_structure": "a calculated one, made by putting other elements into a structure from the Materials Project or the Crystallography Open Database and relaxing it with the learned potential PET-OMat"}, "values": {"gap_slope_with_pressure_meV_per_GPa": -87.4, "gap_slope_with_log_volume_eV": 2.93, "least_direct_gap_slope_with_log_volume_eV": 2.82, "hydrostatic_bulk_modulus_GPa": 33.6}, "ground_state": {"method": "r²SCAN+rVV10", "program": "dft", "energy_above_hull_meV_per_atom": 1, "band_gap_eV": 1.8, "band_gap_with_spin_orbit_eV": 1.77, "magnetic_order": "none"}, "notes_on_the_results": {"notes": ["With 2% less and more volume (steps of 0.02 in ln V), and the shape and atoms relaxed, the pressure changes by +0.70 and −0.64 GPa, which is a bulk modulus of 33.6 GPa. Each 1% of volume changes a by 0.28% and c by 0.44%.", "The r²SCAN+rVV10 gap changes by −60 meV when squeezed and by +57 meV when stretched, so dE/d ln V is 2.93 eV and dE/dP is −87.4 meV per GPa.", "The least direct gap changes by −58 meV when squeezed and by +55 meV when stretched, so its dE/d ln V is 2.82 eV and its dE/dP is −84.1 meV per GPa."]}, "run_times": {"this_property": ["r²SCAN+rVV10 relaxation in a fixed cell, 5 runs (8 atoms, 169 k-points): from 5 s (1 step) to 14 s (3 steps) on 16 vCPUs (Intel Xeon), summing to 50 s.", "r²SCAN+rVV10 single point with band energies, 3 runs (8 atoms, 49 k-points, bands at 26 k-points): 10 to 13 s each on 4 vCPUs (Intel Xeon), summing to 35 s.", "Together these used 16 vCPU-minutes."]}}